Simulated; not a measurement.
{"formula": "ScAlB4", "space_group": "Cmmm", "property": "plasma frequency and Fermi velocity", "method": {"name": "r²SCAN", "program": "The DFT code and BoltzTraP2 26.3.1", "known_error": "In our tests on 28 metals, its plasma frequencies missed the measured ones by 13% in the median and were mostly too high, most of all in the magnets Fe and FeSn, at 1.7 and 2.6 times the measured."}, "notes": ["BoltzTraP2 interpolated the bands from 5488 irreducible k-points. The sums over the Fermi surface are at 300 K, without spin–orbit coupling. The plasma frequency is Drude's, unscreened. All electrons are taken to have one mean free path λ, which isn't calculated. Correlations that make electrons heavier are left out."], "values": {"plasma_frequency_eV": 4.32, "rms_fermi_velocity_1e5_m_per_s": 6.93, "resistivity_times_mean_free_path_1e-16_ohm_m2": 19.6, "lowest_plasma_frequency_eV": 3.33, "highest_plasma_frequency_eV": 5.82, "resistivity_times_mean_free_path_along_best_axis_1e-16_ohm_m2": 11.4, "resistivity_times_mean_free_path_along_worst_axis_1e-16_ohm_m2": 33.5}, "structure": {"cell": {"a": 7.198, "b": 9.147, "c": 3.405}, "sites": [["Sc", "4i", 0, 0.2003, 0], ["Al", "4g", 0.3187, 0, 0], ["B", "4h", 0.1195, 0, 0.5], ["B", "4j", 0, 0.4053, 0.5], ["B", "8q", 0.224, 0.3395, 0.5]], "relaxed_in": "r²SCAN", "starting_structure": "a calculated one, made by putting other elements into a structure from the Materials Project or the Crystallography Open Database and relaxing it with the learned potential PET-OMat"}, "ground_state": {"method": "r²SCAN", "program": "dft", "energy_above_hull_meV_per_atom": 5, "magnetic_order": "none"}, "notes_on_the_results": {"notes": ["The plasma frequency is 5.82 eV along c, 3.33 along a and 3.33 along b, with a root mean square of 4.32. On their own k-mesh, these sums have 0.14 states per eV and atom at the Fermi level.", "The resistivity times λ is 11.4 × 10⁻¹⁶ Ω m² along c, 27.7 along a and 33.5 along b, with a harmonic mean of 19.6."]}, "run_times": {"this_property": ["r²SCAN single point with band energies, 11 runs (12 atoms, 384 k-points): from 5 s (bands at 120 k-points) to 18 s (bands at 1,830 k-points) on 16 vCPUs (AMD EPYC), summing to 2.1 min.", "BoltzTraP2, band interpolation and Boltzmann transport, 4 runs (12 atoms): from 5 s (3 bands, 120 irreducible k-points) to 24 s (4 bands, 2,000 irreducible k-points) on 4 vCPUs (Intel Xeon), summing to 51 s.", "BoltzTraP2, band interpolation and Boltzmann transport (12 atoms, 4 bands, 5,488 irreducible k-points): 2.7 min on 32 vCPUs (AMD EPYC).", "Together these used 2.1 vCPU-hours."]}}